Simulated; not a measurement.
{"formula": "Mo3B2", "space_group": "P4/mbm", "property": "Raman spectrum", "method": {"name": "harmonic modes at Γ, from force constants by perturbation theory in r²SCAN", "program": "The DFT code, with our own scripts for the modes and their symmetries", "known_error": "In our tests on 8 metals, half of 23 measured Raman lines were met within 2.1%, but three were 13 to 15% off."}, "notes": ["Only a few kinds of bond are examined in naming a mode's motion, so it may also stretch others.", "The lines' areas aren't calculated.", "The k-points can move a metal's low modes far: in our tests a denser mesh raised one by half in one metal, and made a large imaginary one real in another."], "caution": "Some of these results are doubtful; see the notes after them.", "values": {"lines_allowed_by_symmetry": 8, "strongest_line_cm-1": null, "strongest_line_percent_of_area": null, "strongest_line_efficiency_1e-9_per_cm_per_sr": null, "total_efficiency_1e-9_per_cm_per_sr": null, "lines": [{"frequency_cm-1": 180, "symmetry": "A1g", "kinetic_energy_and_motion": "Mo 96%"}, {"frequency_cm-1": 184, "symmetry": "B1g", "kinetic_energy_and_motion": "Mo 99%"}, {"frequency_cm-1": 189, "symmetry": "Eg", "kinetic_energy_and_motion": "Mo 99%"}, {"frequency_cm-1": 198, "symmetry": "B2g", "kinetic_energy_and_motion": "Mo 100%"}, {"frequency_cm-1": 485, "symmetry": "Eg", "kinetic_energy_and_motion": "B 99%; turns B₂ groups"}, {"frequency_cm-1": 540, "symmetry": "A1g", "kinetic_energy_and_motion": "B 96%; stretches B–B"}, {"frequency_cm-1": 570, "symmetry": "B1g", "kinetic_energy_and_motion": "B 99%; turns B₂ groups"}, {"frequency_cm-1": 625, "symmetry": "B2g", "kinetic_energy_and_motion": "B 100%; stretches B–B"}], "optical_modes_by_where_symmetry_allows_them": {"Raman": "2A1g + 2B1g + 2B2g + 2Eg", "infrared": "2A2u + 5Eu", "neither Raman nor infrared": "A1u + 2A2g + 2B1u"}}, "structure": {"cell": {"a": 6.01, "c": 3.145}, "sites": [["Mo", "2a", 0, 0, 0], ["Mo", "4h", 0.1729, 0.6729, 0.5], ["B", "4g", 0.3877, 0.8877, 0]], "relaxed_in": "r²SCAN", "starting_structure": "a calculated one from the Materials Project"}, "ground_state": {"method": "r²SCAN", "program": "dft", "energy_above_hull_meV_per_atom": 21, "magnetic_order": "none"}, "notes_on_the_results": {"notes": ["In r²SCAN the crystal has no gap, so any laser would be in resonance.", "A separate calculation of its harmonic spectrum, by frozen waves, found no imaginary mode at its own wavevectors."]}, "run_times": {"this_property": ["r²SCAN DFPT Γ-point phonons with their ground state (10 atoms, 704 k-points): 4.0 min on 16 vCPUs (AMD EPYC)."]}}